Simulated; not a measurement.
{"formula": "Li2AgAl", "space_group": "F-43m", "property": "phonon-limited electrical resistivity", "method": {"name": "Harmonic phonons and their coupling to the electrons by linear response in r²SCAN, without spin–orbit coupling, and then the Boltzmann equation, whose result our own script scales to the converged plasma energy", "program": "dft", "known_error": "In our tests it gave 0.35 to 1.6 times the measured resistivities of 37 compounds, and typically 0.85 times."}, "notes": ["The mesh of phonons stands for a supercell 13 Å wide. The electrons' smearing of 0.4 eV, with which the phonons were calculated, can hide a weak charge-density wave. For the sums over the Fermi surface, the phonons and their coupling were interpolated onto a much denser mesh.", "The wire is a square one along an edge of the cubic cell, whose walls scatter every electron diffusely. Wires in other directions may differ: in our two tests on cubic metals, they gave up to 7% more in NiAl, and about twice as much in ReO₃.", "In our tests on 20 superconductors, λ in r²SCAN was typically 1.5 times the value inferred from experiment."], "caution": "Some of these results are doubtful; see the notes after them.", "structure": {"cell": {"a": 6.272}, "sites": [["Li", "4a", 0, 0, 0], ["Li", "4c", 0.25, 0.25, 0.25], ["Ag", "4b", 0.5, 0.5, 0.5], ["Al", "4d", 0.75, 0.75, 0.75]], "relaxed_in": "r²SCAN", "starting_structure": "a measured one from the Crystallography Open Database"}, "values": {"resistivity_300K_microohm_cm": 6.7, "resistivity_rise_300K_percent_per_K": 0.39, "resistivity_77K_microohm_cm": 0.87, "resistivity_of_8nm_wire_along_best_of_three_axes_300K_microohm_cm": 18, "current_weighted_mean_free_path_300K_nm": 14, "drude_lifetime_300K_fs": 12, "electronic_thermal_conductivity_by_wiedemann_franz_300K_W_per_m_K": 110, "plasma_energy_eV": 7.8, "root_mean_square_fermi_speed_1e6_m_per_s": 1.08, "states_of_both_spins_at_fermi_level_per_eV_per_atom": 0.31, "electron_phonon_coupling_lambda": 0.37, "transport_electron_phonon_coupling": 0.37, "phonon_energy_below_which_half_of_the_transport_coupling_lies_meV": 21, "phonon_energy_below_which_half_of_the_resistivity_at_77K_lies_meV": 12}, "ground_state": {"method": "r²SCAN", "program": "dft", "energy_above_hull_meV_per_atom": 0, "magnetic_order": "none"}, "notes_on_the_results": {"notes": ["In μΩ cm, the resistivity is 1207 times the transport coupling, λ_tr, over the square of the plasma energy in eV, times 0.92 for how fully 300 K excites the phonons, and times 0.99 for the rest: the current favours the states that scatter least, and the bands change within kT of the Fermi level. The rise with temperature and the value at 77 K are by Ziman's formula, which at 77 K lay 10 to 80% above the full Boltzmann equation in our tests.", "The mean free path isn't scaled to the converged plasma energy, and its convergence with the mesh for the Fermi surface wasn't checked. With an eighth of the points on the mesh for the Fermi surface, the resistivity comes out within 1%, and the wire's differs by under 1%. The full mesh's density of states is within 3% of the converged one. The phonons' own mesh wasn't refined. The phonons were calculated directly at none of the wavevectors that would double the primitive cell, so an instability there could be missed."]}, "run_times": {"this_property": ["r²SCAN single point (4 atoms, 5×5×5 k-mesh): 7 s on 4 vCPUs (Intel Xeon).", "r²SCAN relaxation, 2 runs (4 atoms, 2 steps): 12 s (9×9×9 k-mesh) and 19 s (15×15×15 k-mesh) on 4 vCPUs (Intel Xeon).", "r²SCAN DFPT electron–phonon coupling with its ground state, Boltzmann resistivity and Eliashberg equations (4 atoms, 9×9×9 k-mesh, 3×3×3 q-mesh, 22×22×22 fine k- and q-mesh): 2.9 min on 16 vCPUs (AMD EPYC).", "Together these used 48 vCPU-minutes."]}}